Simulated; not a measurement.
{"formula": "LaAl", "space_group": "Cmcm", "property": "relaxed structure and ground state", "method": {"name": "optB88-vdW", "program": "VASP 6.6.1", "in_general": "The crystal is relaxed with density functional theory in VASP, a plane-wave PAW code, using optB88-vdW, a nonlocal van der Waals functional, with spin. DFT starts from a learned potential's guess (PET-MAD or PET-OMat) where that lies near the starting structure, and from the starting structure too where the guess goes far. A few collinear magnetic orders are tried wherever a moment survives, and the relaxation keeps the starting symmetry unless such an order lowers it. All this is at 0 K, for perfectly ordered crystals, without zero-point energy, spin–orbit coupling or a Hubbard U. VASP gives the energies, forces and stresses, and our own optimiser moves the atoms and the cell, with the stress corrected for the finite cutoff."}, "structure": {"cell": {"a": 9.468, "b": 7.756, "c": 5.762}, "sites": [["La", "8g", 0.1784, 0.336, 0.25], ["Al", "4a", 0, 0, 0], ["Al", "4c", 0, 0.6956, 0.25]], "relaxed_in": "optB88-vdW", "starting_structure": "a calculated one from the Materials Project", "before_relaxation": {"space_group": "Cmcm", "cell": {"a": 9.471, "b": 7.795, "c": 5.742}, "sites": [["La", "8g", 0.1774, 0.3357, 0.25], ["Al", "4a", 0, 0, 0], ["Al", "4c", 0, 0.6983, 0.25]]}}, "values": {"volume_Å3_per_atom": 26.44, "density_g_per_cm3": 5.21, "formation_energy_eV_per_atom": -0.447, "band_gap_eV": 0.0, "magnetic_order": "none"}, "notes_on_the_results": {"notes": ["Relaxed LaAl: space group Cmcm, 8 atoms in the primitive cell, 26.44 Å³ per atom, 5.21 g/cm³", "Neighbours: La has 8 Al at 3.23 to 3.60 Å and 5 La (1 at 3.38, 2 at 3.45 and 2 at 3.84 Å). Al1 has 4 Al (2 at 2.77 and 2 at 2.88 Å) and 8 La (4 at 3.42 and 4 at 3.60 Å) [icosahedron]. Al2 has 2 Al at 2.77 Å (63° apart) and 8 La (2 at 3.23, 2 at 3.26 and 4 at 3.35 Å).", "Formation energy: −0.447 eV per atom, from double hcp La (space group P6_3/mmc) and fcc Al (space group Fm-3m).", "Magnetism: no moments. No lower state came from starting with parallel spins.", "Band gap (optB88-vdW): none, so it is a metal. The density of states at the Fermi level, averaged over about 0.1 eV, is 0.44 per eV per atom."]}, "run_times": {"this_calculation": ["VASP, optB88-vdW single point, 4 runs (8 atoms): from 48 s (24 k-points, spin-polarised, light settings) to 81 s (240 k-points) on 16 vCPUs, summing to 4.2 min.", "The learned potential PET-OMat, finite-difference Hessian to precondition DFT's relaxation, 2 runs (8 atoms): 9 to 12 s each on 4 vCPUs (AMD EPYC).", "VASP, optB88-vdW relaxation, 2 runs (8 atoms): 3.8 min (96 k-points, 5 steps) and 4.0 min (240 k-points, 4 steps) on 16 vCPUs (Intel Xeon).", "VASP, optB88-vdW single point with band energies (8 atoms, 200 k-points, bands at 118 k-points): 2.8 min on 16 vCPUs (Intel Xeon).", "Together these used 4.0 vCPU-hours."]}}